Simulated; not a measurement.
{"formula": "La3Zn2Ga9", "space_group": "Immm", "property": "Bader charges", "method": {"name": "r²SCAN, with Bader's analysis of the density", "program": "our DFT code", "known_error": "In our tests on over 100 crystals, our DFT code's and VASP's mean charges of an element differed by 0.01 e in the median, and by about 0.3 e at most, in perchlorates, where our DFT code's match a calculation with all the electrons."}, "notes": ["Sites are numbered by element in the order of the structure's list, and are given only where an element's atoms differ by 0.05 e or more.", "A Bader charge is not an oxidation state: in a salt it's usually smaller, and in an alloy it also counts how the atoms share the space.", "Our own script averages the atoms' charges, and gives any maximum of the density on a bond between two like atoms of a non-metal or metalloid to those atoms.", "Electrons between the atoms, as in an electride, count as an atom's unless the density has a maximum there."], "structure": {"cell": {"a": 4.341, "b": 10.046, "c": 12.959}, "sites": [["La", "2a", 0, 0, 0], ["La", "4i", 0, 0, 0.3204], ["Zn", "4h", 0, 0.2237, 0.5], ["Ga", "2d", 0.5, 0, 0.5], ["Ga", "8l", 0, 0.272, 0.1413], ["Ga", "8l", 0, 0.3699, 0.3362]], "relaxed_in": "r²SCAN", "starting_structure": "a calculated one from the Alexandria database"}, "values": {"mean_charges_e": {"La": 1.36, "Zn": -0.19, "Ga": -0.41}, "charges_of_unlike_sites_e": {"Ga1": -0.36, "Ga2": -0.36, "Ga3": -0.47}, "mean_basin_volumes_Å3": {"La": 22.6, "Zn": 17.4, "Ga": 20.0}}, "ground_state": {"method": "r²SCAN", "program": "our DFT code", "energy_above_hull_meV_per_atom": 61, "magnetic_order": "none"}, "run_times": {"this_property": ["Our DFT code, r²SCAN single point with Bader charges (14 atoms, 324 k-points): 18 s on 16 vCPUs (AMD EPYC)."]}}